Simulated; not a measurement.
{"formula": "C16H12N2O5Zn", "space_group": "P2_1", "property": "orbital make-up of the electronic states", "method": {"name": "r²SCAN+rVV10, with Löwdin's projections of the states", "program": "our DFT code", "known_error": "In our tests on 61 crystals, our DFT code and VASP agreed within 0.05 eV on a centre and 1 point on a share nine times in ten, but another choice of orbitals often changes a share by 10 to 60% of itself, and typically moves a centre by 0.1 eV, or by 0.3 for an early metal's d and 0.7 for a metal's p."}, "notes": ["Our DFT code projects the states on free atoms' orbitals, made orthogonal by Löwdin's method, and our own script averages over energy, so counts and shares are approximate.", "A shell's centre is the mean energy of the middle 80% of its filled states, over all its element's atoms, and its marks are the means around their 10% and 90% points. Its count includes its share of the bonds, so a formally empty shell has one too.", "What a shell has below the lowest energy that is counted, as in the 2s bands of N, O and F, is left out, so its count can be short.", "In our tests against measurement (in arXiv:1505.05245 and arXiv:2007.11150), r²SCAN put the d states of Zn and Cd 1.6 to 3.2 eV too high.", "Energies are from the valence-band top, and states are counted down to −12 eV, or −17 for Zn 3d. A shell may have gaps between its marks, so its centre is a mean and needn't be a level. Weight in a distant band can pull a mark far out, and the centre too.", "The shares of the highest filled and the lowest empty state are means over any states that are degenerate with them. Those within 0.3 eV can differ, since a flatter band nearby can outweigh that state.", "The rest of the states lies in shells that aren't named, such as most elements' outer s, or in no orbital, as between the atoms. Most metals' empty p shells aren't projected on, so their neighbours' counts and shares take in part of that weight.", "The remaining notes are on the crystal's structure and ground state.", "The gap in r²SCAN+rVV10 is typically 20 to 30% too narrow, by our tests."], "caution": "The crystal's structure or ground state is in some doubt; see the notes after the results.", "structure": {"cell": {"a": 10.053, "b": 6.975, "c": 9.998, "beta": 93.51}, "sites": [["N", "2a", 0.1088, -0.0054, 0.1508], ["N", "2a", 0.3464, 0.9826, 0.0421], ["H", "2a", -0.0928, -0.004, 0.7295], ["H", "2a", 0.0001, 0.5011, 0.6841], ["H", "2a", 0.1291, 0.3199, 0.5822], ["H", "2a", 0.189, 0.6582, 0.5739], ["H", "2a", 0.2224, 0.497, 0.0681], ["H", "2a", 0.2212, 0.4981, 0.8152], ["H", "2a", 0.1269, 0.9838, 0.6271], ["H", "2a", 0.422, 0.4619, 0.1863], ["H", "2a", 0.4504, 0.4727, 0.9369], ["H", "2a", 0.3771, 0.9687, 0.6577], ["H", "2a", 0.5047, 0.8464, 0.3613], ["H", "2a", 0.476, 0.5623, 0.6143], ["Zn", "2a", 0.3056, 0.9843, 0.2456], ["C", "2a", 0.0067, 0.4975, 0.7927], ["C", "2a", -0.0087, -0.0073, 0.9324], ["C", "2a", -0.0004, -0.0098, 0.7906], ["C", "2a", 0.1305, 0.4956, 0.0051], ["C", "2a", 0.1296, 0.497, 0.8673], ["C", "2a", 0.1092, -0.0087, 0.0162], ["C", "2a", 0.1938, 0.3723, 0.5074], ["C", "2a", 0.2275, 0.5569, 0.5028], ["C", "2a", 0.1198, 0.9837, 0.7351], ["C", "2a", 0.2412, 0.2252, 0.4154], ["C", "2a", 0.236, 0.9853, 0.958], ["C", "2a", 0.3226, 0.6464, 0.4116], ["C", "2a", 0.2412, 0.9806, 0.8172], ["C", "2a", 0.3681, 0.9723, 0.7653], ["C", "2a", 0.52, 0.4696, 0.1477], ["C", "2a", 0.4648, 0.9751, -0.0095], ["O", "2a", 0.2191, 0.0509, 0.4405], ["O", "2a", 0.2772, 0.704, 0.2982], ["O", "2a", 0.2994, 0.2743, 0.3116], ["O", "2a", 0.44, 0.6695, 0.4596], ["O", "2a", 0.5058, 0.9693, 0.3121]], "relaxed_in": "r²SCAN+rVV10", "starting_structure": "a measured one from the Crystallography Open Database"}, "values": {"filled_shells": {"N 2p": {"electrons_per_atom": 3.6, "centre_eV": -4.5, "lower_mark_eV": -9.7, "upper_mark_eV": -0.9}, "H 1s": {"electrons_per_atom": 0.6, "centre_eV": -5.92, "lower_mark_eV": -10.0, "upper_mark_eV": -3.1}, "Zn 3d": {"electrons_per_atom": 10.0, "centre_eV": -3.99, "lower_mark_eV": -5.3, "upper_mark_eV": -2.2}, "C 2p": {"electrons_per_atom": 2.7, "centre_eV": -5.0, "lower_mark_eV": -9.9, "upper_mark_eV": -1.2}, "O 2p": {"electrons_per_atom": 4.8, "centre_eV": -3.09, "lower_mark_eV": -6.9, "upper_mark_eV": -0.3}}, "shares_within_0.3_eV_of_the_valence_band_top_percent": {"O 2p": 55, "C 2p": 24, "Zn 3d": 9, "N 2p": 8, "H 1s": 1, "the rest": 3}, "shares_within_0.3_eV_of_the_conduction_band_bottom_percent": {"C 2p": 76, "N 2p": 20, "the rest": 4}, "shares_of_the_highest_filled_state_percent": {"C 2p": 80, "O 2p": 9, "N 2p": 9, "Zn 3d": 1, "the rest": 1}, "shares_of_the_lowest_empty_state_percent": {"C 2p": 68, "N 2p": 27, "the rest": 4}}, "ground_state": {"method": "r²SCAN+rVV10", "program": "our DFT code", "energy_above_hull_meV_per_atom": 189, "magnetic_order": "none"}, "notes_on_the_results": {"notes": ["The remaining notes are on the crystal's structure and ground state.", "The crystal's relaxation moved far from the starting structure.", "Its volume ends 7% smaller than in the measured structure from which it began. The calculation leaves out thermal and zero-point expansion."]}, "run_times": {"this_property": ["Our DFT code, r²SCAN+rVV10 single point with density of states (72 atoms, 36 k-points, 288-point k-mesh for the density of states): 5.6 min on 16 vCPUs (AMD EPYC)."]}}